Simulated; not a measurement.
{"material": "amorphous SiO₂/largely crystalline HfO₂ with an oxide layer of 75% Pa and 25% Eu", "family": "dipole layers between amorphous silica and largely crystalline hafnia", "design": {"dopant": "Pa", "codopant": "Eu", "share": 25}, "added_cations_1e14_per_cm2": {"Eu": 1.81, "Pa": 5.44}, "method": "Learned potentials made this structure. NEP89 quenched the two films, and PET-MAD relaxed them, and then, with every mass set to 25 u, melted the middle of the stack at 5000 K, held it at 3200 K for 4.5 ps, cooled it to 1400 K in 9 ps and then to 100 K, and relaxed it. r²SCAN in VASP at 420 eV (PAW, Γ point, dipole correction) then relaxed it for up to 12 steps, towards 0.12 eV/Å. Atoms tagged 0 stayed where the potentials put them, and those tagged 2 moved as one body. A threshold shift is the vacuum step of a blank, which is the same stack with a layer of HfO₂, less this stack's. The learned potential is poor for open 4f shells, so it melted Y in place of Eu, and only the DFT relaxation tells the two apart. There Eu is trivalent, with its 4f electrons held in the core, so their levels are left out of the gap. Our DFT code has no PAW file of Eu, Gd or Yb with 4f in the core, so VASP calculated these cells. The undoped ones are our DFT code's.", "check_against_measurements": "This method missed its check: for six elements, differences between mean shifts were 0.32 V off, where 0.25 was allowed and predicting no change gives 0.44. That supports a large change's direction, and not its size. The other quantities are unchecked. No measured shift was compared for Eu. No measured shift was compared for Pa.", "limits": "There is no silicon channel, gate metal or fixed charge, and the layer was put at the interface by hand. The potentials have no explicit long-range electrostatics. PET-MAD's energies favour large dipoles more than r²SCAN's do, so it probably exaggerates differences between layers. The slab's free faces can set its gap. The melt's height is fixed by an assumed volume for each oxide, which the added thickness mostly repeats.", "note": "This is one small glass. Its step scatters from glass to glass by 0.6 to 1.2 V, depending on the layer, so only the mean of many is a prediction. A state's shares are of its weight inside VASP's PAW spheres, and another division would give other shares.", "zero_of_the_shifts": "The blank only adds HfO₂ to HfO₂, which should shift nothing, yet its vacuum step lies 0.26 ± 0.05 V from that of the stack with no layer, for an unknown cause. So the zero of these shifts is unsure by about that much, and those from the blank were mostly more negative than the measured ones.", "threshold_shift_of_all_cells_V": {"mean": -0.34, "standard_error": 0.055, "cells": 128, "mean_from_the_stack_with_no_layer": -0.075}, "r2SCAN": {"vacuum_step_hafnia_less_silica_eV": -0.378, "slab_gap_eV": 2.721, "highest_filled_state_shares": {"O": 0.91, "Si": 0.0, "Hf": 0.08, "Eu": 0.0, "Pa": 0.01}, "lowest_empty_state_shares": {"O": 0.02, "Si": 0.0, "Hf": 0.0, "Eu": 0.0, "Pa": 0.98}, "threshold_shift_V": -1.248, "largest_force_left_eV_per_angstrom": 0.167, "dopants": {"Eu": {"effective_coordination_number": 5.99, "oxygen_bond_angstrom": 2.312, "share_of_its_oxygens_on_Si": 0.09, "share_of_its_oxygens_on_Hf": 0.73}, "Pa": {"effective_coordination_number": 5.67, "oxygen_bond_angstrom": 2.189, "share_of_its_oxygens_on_Si": 0.12, "share_of_its_oxygens_on_Hf": 0.69}}, "Si_O_Si_bridges": 45, "oxygens_on_one_Si": 6, "O_O_bonds": 0}, "structure_from_the_learned_potentials": {"cell_angstrom": [10.5, 10.5, 30.0], "elements": "O O O Si O Si Si Si O O O O O O Si O Si Si O O O O O O Si O Si O O Si Si Si O Si O O O Si Si O O O O O O O O Si O O O Si O Si O O O O O O Si O Si O Si O Si O Si O Si O O O O O O O Hf O O O O O O Hf Hf Hf O Hf O Hf O O Hf O O O O O O O O O O Hf O O Hf O O O O Hf O Hf Hf O O O O Hf O Hf O O Hf O O O Hf Hf O O Hf Hf Hf Hf O Hf Hf O O Hf O Eu O O Pa O O O O O O Pa O O O Pa O O Eu O Pa O O Pa Pa O", "tags": "10100011111111100111100011000101010111110011101110101110000000100111000011211211212212221111122212121121122211221111222221211221111121222221222111111111111111111111111111", "positions_angstrom": [[10.256, 8.771, 12.572], [4.009, 0.845, 5.933], [1.202, 1.77, 12.049], [4.506, 9.771, 6.048], [3.148, 3.468, 6.4], [2.521, 4.906, 6.997], [3.163, 4.916, 9.983], [9.442, 2.932, 9.373], [0.55, 4.124, 16.727], [9.83, 5.676, 11.416], [0.222, 0.503, 14.036], [2.275, 9.548, 12.459], [2.926, 3.355, 10.402], [9.293, 0.502, 11.74], [5.439, 1.404, 12.324], [4.399, 2.02, 8.293], [7.486, 9.611, 6.24], [4.492, 1.082, 9.661], [8.094, 3.975, 17.566], [2.892, 0.887, 10.162], [7.796, 8.944, 12.708], [7.993, 0.663, 6.098], [10.472, 0.589, 6.483], [8.596, 8.468, 5.825], [6.151, 8.86, 12.7], [7.242, 5.812, 10.515], [9.773, 7.464, 6.381], [3.448, 8.718, 5.337], [9.188, 4.302, 8.51], [10.222, 1.389, 12.766], [3.411, 1.947, 6.996], [8.379, 4.927, 11.304], [0.634, 7.739, 5.492], [1.871, 2.129, 10.547], [2.069, 1.305, 7.654], [1.517, 7.006, 12.636], [5.722, 7.699, 11.641], [9.021, 9.385, 11.752], [0.88, 5.626, 12.015], [8.619, 3.396, 10.691], [2.666, 6.396, 6.289], [0.243, 10.16, 8.878], [8.979, 8.796, 10.232], [4.542, 5.57, 10.569], [9.292, 2.56, 13.34], [9.349, 5.873, 6.308], [5.446, 10.211, 9.659], [1.241, 8.444, 11.977], [1.021, 8.215, 10.353], [8.902, 1.745, 8.376], [5.242, 1.943, 10.806], [9.834, 4.478, 7.022], [1.8, 5.49, 10.654], [7.794, 3.197, 13.525], [0.496, 2.541, 9.736], [1.863, 9.152, 7.177], [10.144, 7.732, 7.958], [6.03, 9.548, 5.467], [9.42, 3.087, 6.217], [0.948, 4.583, 7.171], [9.185, 1.55, 6.776], [3.348, 5.159, 8.354], [5.804, 6.601, 10.44], [7.209, 9.273, 7.802], [2.166, 7.961, 6.063], [6.684, 2.207, 12.927], [10.343, 8.649, 9.313], [7.778, 4.636, 12.777], [1.078, 0.036, 7.538], [4.611, 9.432, 7.646], [5.838, 8.989, 8.6], [5.655, 7.423, 8.989], [7.696, 8.56, 16.361], [0.89, 2.552, 18.883], [1.774, 4.25, 24.611], [4.309, 8.164, 17.098], [2.061, 2.092, 15.012], [4.213, 0.74, 24.661], [10.237, 0.682, 18.865], [8.908, 2.004, 19.636], [1.809, 2.503, 22.654], [1.241, 0.659, 17.236], [1.773, 0.75, 24.607], [7.025, 7.744, 24.612], [5.208, 0.976, 17.078], [5.65, 4.244, 23.138], [0.402, 4.246, 23.135], [8.318, 5.993, 24.235], [0.704, 4.174, 20.978], [7.415, 2.715, 20.654], [3.222, 9.997, 15.361], [2.048, 5.957, 20.469], [8.47, 6.498, 18.676], [4.215, 4.242, 24.662], [5.65, 0.742, 23.138], [9.463, 0.745, 24.663], [6.085, 9.706, 18.801], [1.811, 9.494, 22.653], [5.63, 8.627, 14.201], [9.466, 4.244, 24.661], [0.594, 6.184, 19.088], [3.354, 0.709, 20.829], [9.782, 2.497, 22.845], [0.033, 8.902, 16.212], [3.263, 9.913, 18.689], [8.317, 9.492, 24.237], [9.787, 9.498, 22.848], [4.534, 2.492, 22.848], [7.119, 9.33, 20.508], [5.907, 4.269, 21.008], [7.06, 5.995, 22.652], [9.785, 5.995, 22.842], [0.721, 0.708, 20.812], [4.698, 4.114, 19.322], [3.083, 7.653, 20.393], [9.833, 7.788, 19.549], [8.316, 2.494, 24.238], [4.535, 9.491, 22.845], [7.061, 9.489, 22.654], [7.025, 4.246, 24.608], [1.775, 7.743, 24.605], [4.773, 0.695, 19.28], [1.811, 5.991, 22.649], [2.517, 0.539, 13.8], [5.913, 7.755, 20.994], [4.535, 5.992, 22.845], [0.399, 0.748, 23.138], [6.172, 0.699, 20.975], [0.821, 9.189, 18.932], [8.362, 4.469, 20.54], [2.21, 9.417, 20.529], [2.078, 2.468, 20.562], [9.467, 7.743, 24.658], [8.39, 7.663, 20.921], [0.402, 7.744, 23.133], [5.653, 7.742, 23.138], [3.066, 5.992, 24.234], [3.065, 2.494, 24.236], [4.215, 7.742, 24.662], [7.099, 6.108, 20.382], [3.066, 9.491, 24.236], [7.059, 2.493, 22.655], [7.022, 0.743, 24.608], [0.959, 5.493, 15.252], [3.105, 5.286, 18.48], [7.939, 6.118, 16.551], [0.961, 4.712, 13.332], [3.242, 4.211, 20.755], [9.069, 10.041, 15.506], [9.671, 6.208, 15.378], [8.881, 9.693, 19.457], [5.092, 3.766, 17.128], [5.892, 6.248, 15.743], [3.475, 2.403, 18.873], [0.648, 7.789, 21.094], [6.893, 2.465, 16.92], [4.089, 1.529, 13.193], [7.135, 0.423, 15.261], [5.784, 5.766, 18.811], [2.107, 9.086, 17.016], [7.469, 3.423, 15.078], [2.066, 7.049, 16.125], [9.938, 4.276, 18.976], [6.099, 2.458, 19.126], [5.686, 9.461, 16.197], [5.723, 10.322, 12.245], [2.889, 4.544, 15.698], [4.237, 5.906, 16.773], [2.213, 2.74, 16.863], [8.965, 0.917, 17.125]]}, "structure_after_r2SCAN": {"cell_angstrom": [10.5, 10.5, 30.0], "elements": "O O O Si O Si Si Si O O O O O O Si O Si Si O O O O O O Si O Si O O Si Si Si O Si O O O Si Si O O O O O O O O Si O O O Si O Si O O O O O O Si O Si O Si O Si O Si O Si O O O O O O O Hf O O O O O O Hf Hf Hf O Hf O Hf O O Hf O O O O O O O O O O Hf O O Hf O O O O Hf O Hf Hf O O O O Hf O Hf O O Hf O O O Hf Hf O O Hf Hf Hf Hf O Hf Hf O O Hf O Eu O O Pa O O O O O O Pa O O O Pa O O Eu O Pa O O Pa Pa O", "tags": "10100011111111100111100011000101010111110011101110101110000000100111000011211211212212221111122212121121122211221111222221211221111121222221222111111111111111111111111111", "positions_angstrom": [[10.19, 8.736, 12.532], [4.009, 0.845, 5.933], [1.248, 1.754, 11.975], [4.506, 9.771, 6.048], [3.148, 3.468, 6.4], [2.521, 4.906, 6.997], [3.192, 4.91, 9.972], [9.451, 2.926, 9.361], [0.942, 3.692, 16.666], [9.848, 5.555, 11.466], [0.285, 0.446, 13.882], [2.248, 9.472, 12.364], [2.958, 3.349, 10.369], [9.358, 0.505, 11.612], [5.421, 1.37, 12.342], [4.399, 2.02, 8.293], [7.486, 9.611, 6.24], [4.523, 1.082, 9.659], [8.45, 3.317, 17.501], [2.924, 0.878, 10.136], [7.746, 9.04, 12.571], [7.993, 0.663, 6.098], [10.472, 0.589, 6.483], [8.596, 8.468, 5.825], [6.133, 8.827, 12.696], [7.273, 5.814, 10.505], [9.773, 7.464, 6.381], [3.448, 8.718, 5.337], [9.188, 4.302, 8.51], [10.278, 1.375, 12.655], [3.411, 1.947, 6.996], [8.371, 4.878, 11.288], [0.634, 7.739, 5.492], [1.902, 2.129, 10.492], [2.069, 1.305, 7.654], [1.444, 6.946, 12.634], [5.715, 7.671, 11.63], [9.003, 9.411, 11.666], [0.928, 5.54, 11.981], [8.59, 3.357, 10.66], [2.666, 6.396, 6.289], [0.243, 10.16, 8.878], [8.946, 8.788, 10.168], [4.577, 5.542, 10.557], [9.354, 2.553, 13.223], [9.349, 5.873, 6.308], [5.468, 10.204, 9.659], [1.185, 8.374, 11.95], [0.973, 8.16, 10.33], [8.902, 1.745, 8.376], [5.299, 1.914, 10.815], [9.834, 4.478, 7.022], [1.823, 5.501, 10.603], [7.838, 3.117, 13.481], [0.516, 2.559, 9.697], [1.863, 9.152, 7.177], [10.144, 7.732, 7.958], [6.03, 9.548, 5.467], [9.42, 3.087, 6.217], [0.948, 4.583, 7.171], [9.185, 1.55, 6.776], [3.348, 5.159, 8.354], [5.823, 6.586, 10.427], [7.209, 9.273, 7.802], [2.166, 7.961, 6.063], [6.734, 2.046, 12.991], [10.327, 8.647, 9.293], [7.703, 4.551, 12.732], [1.078, 0.036, 7.538], [4.611, 9.432, 7.646], [5.838, 8.989, 8.6], [5.655, 7.423, 8.989], [8.255, 8.15, 16.228], [1.374, 2.053, 18.72], [2.298, 3.713, 24.408], [4.482, 7.743, 16.907], [2.063, 1.897, 14.938], [4.737, 0.204, 24.458], [10.629, 0.167, 18.734], [9.405, 1.477, 19.59], [2.333, 1.967, 22.452], [1.508, 0.228, 17.076], [2.297, 0.213, 24.405], [7.55, 7.208, 24.409], [5.64, 0.377, 16.97], [6.175, 3.707, 22.935], [0.927, 3.71, 22.933], [8.843, 5.456, 24.033], [1.214, 3.638, 20.809], [7.841, 2.178, 20.468], [3.299, 9.859, 15.168], [2.538, 5.434, 20.3], [8.925, 5.914, 18.528], [4.74, 3.706, 24.459], [6.174, 0.206, 22.936], [9.988, 0.209, 24.461], [6.474, 9.066, 18.608], [2.335, 8.958, 22.451], [5.8, 8.458, 14.214], [9.991, 3.708, 24.458], [1.058, 5.682, 18.967], [3.838, 0.183, 20.686], [10.306, 1.961, 22.643], [0.546, 8.557, 15.696], [3.61, 9.49, 18.52], [8.841, 8.956, 24.034], [10.311, 8.961, 22.645], [5.058, 1.956, 22.645], [7.581, 8.778, 20.343], [6.36, 3.725, 20.81], [7.585, 5.459, 22.449], [10.309, 5.459, 22.639], [1.215, 0.159, 20.598], [5.16, 3.591, 19.145], [3.531, 7.141, 20.168], [10.291, 7.256, 19.364], [8.84, 1.958, 24.036], [5.06, 8.955, 22.643], [7.586, 8.953, 22.452], [7.55, 3.71, 24.405], [2.299, 7.207, 24.402], [5.18, 0.161, 19.127], [2.336, 5.455, 22.446], [2.574, 0.454, 13.683], [6.393, 7.217, 20.811], [5.06, 5.456, 22.642], [0.924, 0.212, 22.935], [6.647, 0.148, 20.755], [1.216, 8.658, 18.659], [8.78, 3.935, 20.423], [2.642, 8.9, 20.322], [2.57, 1.955, 20.4], [9.991, 7.206, 24.455], [8.854, 7.132, 20.72], [0.927, 7.207, 22.93], [6.178, 7.205, 22.936], [3.591, 5.455, 24.031], [3.59, 1.958, 24.034], [4.74, 7.205, 24.459], [7.562, 5.566, 20.216], [3.591, 8.955, 24.033], [7.583, 1.956, 22.452], [7.547, 0.207, 24.405], [1.326, 5.043, 15.167], [3.512, 4.719, 18.349], [8.261, 5.404, 16.412], [1.235, 4.516, 13.179], [3.728, 3.685, 20.592], [9.47, 9.707, 15.327], [10.05, 5.725, 15.32], [9.304, 9.164, 19.274], [5.502, 3.341, 16.977], [6.27, 6.293, 15.866], [3.929, 1.873, 18.723], [1.112, 7.335, 20.89], [7.224, 1.914, 16.733], [4.055, 1.623, 13.139], [7.573, 0.047, 15.215], [6.197, 5.266, 18.66], [2.443, 8.733, 16.761], [7.634, 3.369, 15.054], [2.428, 6.537, 16.003], [10.357, 3.771, 18.864], [6.516, 1.91, 18.932], [6.228, 8.758, 16.305], [5.51, 10.251, 12.327], [3.286, 4.118, 15.594], [4.522, 5.5, 16.652], [2.533, 2.3, 16.815], [9.309, 0.499, 17.047]]}, "run_times": ["melt and quench of 2 cells with the learned potential PET-MAD, 64 runs (170 atoms): 2,748 to 5,863 s each on 4 vCPUs (AMD EPYC, Intel Xeon).", "r²SCAN relaxation in VASP, 128 runs (170 atoms): 1,240 to 6,112 s each on 16 vCPUs (AMD EPYC, Intel Xeon).", "HSE06 single point in VASP, 4 runs (170 atoms): 1,778 to 3,280 s each on 16 vCPUs (AMD EPYC)."]}